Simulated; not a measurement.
{"formula": "Na3ErCl6", "space_group": "P2_1/c", "property": "electronic permittivity and Born charges", "method": {"name": "HSE06 perturbation theory, with the ions held, on the structure from r²SCAN+rVV10", "program": "our DFT code", "known_error": "In our tests of HSE06 on 19 crystals without moments, the electronic permittivity was typically 2% from the measured one, and at worst 35% too low, but no tested crystal had 4f in the core."}, "notes": ["The indices and the reflectance, at normal incidence, hold well below the gap and above the vibrations, and the polarisability is by Clausius and Mossotti's relation. A single permittivity is a mean over directions, and the single index and the reflectance follow from the mean electronic permittivity. The principal indices are listed lowest first, and the birefringence is their spread.", "Tensors have x along a and y in the plane of a and b, and a Born tensor is that of the atom at its site's listed position, with a row for each direction of the field. An element's sites are numbered in the structure's order.", "The structure's stability wasn't tested in HSE06.", "The remaining notes are on the crystal's structure and ground state.", "Only estimates put some other structures of this formula higher, so one may still be lower. They rest partly on a stored DFT result in VASP's r²SCAN+rVV10, shifted by a fit to the scale of our DFT code's r²SCAN+rVV10, and partly on a structure that a learned potential relaxed, and DFT didn't.", "Er is calculated as trivalent, with its 4f electrons held in the core, so their moment and levels are left out. Its PAW file is pslibrary's, regenerated with an added f projector that was set by agreement with VASP.", "The gap in r²SCAN+rVV10 is usually too narrow, but the 4f levels that are left out, above all Pr's and Tb's, can really lie inside a wide gap, and make the real one narrower still."], "caution": "Some of these results are doubtful; see the notes after them.", "structure": {"cell": {"a": 6.677, "b": 7.204, "c": 11.895, "beta": 123}, "sites": [["Na", "2a", 0, 0, 0], ["Na", "4e", 0.2083, 0.0887, 0.7428], ["Er", "2d", 0.5, 0, 0.5], ["Cl", "4e", 0.114, 0.1796, 0.4317], ["Cl", "4e", 0.254, 0.6934, 0.4217], ["Cl", "4e", 0.4051, 0.0604, 0.2589]], "relaxed_in": "r²SCAN+rVV10", "starting_structure": "a measured one from the Crystallography Open Database"}, "values": {"electronic_permittivity": 2.65, "refractive_index": 1.63, "principal_refractive_indices": [1.625, 1.626, 1.633], "birefringence": 0.008, "reflectance_below_the_gap": 0.057, "electronic_polarisability_Å3_per_formula_unit": 20.3, "electronic_permittivity_tensor": [[2.65, 0, 0.01], [0, 2.64, 0], [0.01, 0, 2.66]], "born_charges_e": [{"site": "Na1", "mean": 1.18, "tensor": [[1.15, 0.08, -0.09], [-0.07, 1.21, 0.02], [0.09, 0.06, 1.17]]}, {"site": "Na2", "mean": 1.17, "tensor": [[1.16, 0.01, 0.05], [0.04, 1.2, 0.02], [-0.01, 0.09, 1.16]]}, {"site": "Er", "mean": 3.43, "tensor": [[3.45, 0.09, 0.1], [-0.01, 3.42, -0.06], [0.04, 0.04, 3.41]]}, {"site": "Cl1", "mean": -1.15, "tensor": [[-1.43, 0.37, -0.15], [0.39, -1.13, 0.11], [-0.15, 0.07, -0.9]]}, {"site": "Cl2", "mean": -1.18, "tensor": [[-1.05, -0.36, -0.15], [-0.36, -1.56, -0.28], [-0.16, -0.28, -0.92]]}, {"site": "Cl3", "mean": -1.15, "tensor": [[-0.99, 0.03, 0.25], [0.06, -0.83, 0.16], [0.25, 0.14, -1.63]]}]}, "ground_state": {"method": "r²SCAN+rVV10", "program": "our DFT code", "energy_above_hull_meV_per_atom": 0, "magnetic_order_without_4f_moments": "none"}, "notes_on_the_results": {"notes": ["The field's k-mesh was a little too coarse. So HSE06's response is corrected by two thirds of the change that r²SCAN shows from that mesh to a converged one, since HSE06's electronic permittivity changed by about that share in our tests. Uncorrected, the mean electronic permittivity is 2.63."]}, "run_times": {"this_property": ["Our DFT code, HSE06 single point (20 atoms, 6 k-points): 82 s on 16 vCPUs (Intel Xeon).", "Our DFT code, HSE06 DFPT permittivity and Born charges with their ground state (20 atoms, 6 k-points): 6.5 min on 16 vCPUs (AMD EPYC).", "Our DFT code, r²SCAN DFPT permittivity and Born charges with their ground state, 2 runs (20 atoms): 32 s (6 k-points) and 2.1 min (24 k-points, 96-point k-mesh for the field's response in a reduced basis) on 16 vCPUs (AMD EPYC).", "Together these used 2.8 vCPU-hours."]}}